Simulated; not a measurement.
{"formula": "TbB2", "space_group": "P6/mmm", "property": "optical response and colour of a metal", "method": {"name": "r²SCAN", "program": "our DFT code", "known_error": "In our tests on 21 metals, its reflectance near 633 nm missed the measured one by 4 percentage points in the median, but by 19 to 28 in copper, TiN and AuAl₂, and in an earlier test by 38 in VN."}, "notes": ["The spectrum is that of independent particles, without local fields or spin–orbit coupling. The free electrons' damping isn't calculated, but taken as 0.1 eV. The transitions between bands are smeared by 0.1 eV, and their lifetimes, which would smooth peaks and dips, are left out.", "A reflectance is a flat surface's at normal incidence, and the colour is that of its mirror reflection in daylight. They and ε are means over polarisations. The film is free-standing and has that mean ε, and the sunlight is AM1.5G. The sphere is far smaller than the wavelength, and a value for a range is a mean over photon energy. The dip is the lowest clear local minimum from 390 to 750 nm, and its place is only rough.", "The 4f electrons of Tb are held in the core, so every transition from or to them is missing.", "The lowest plasmon is taken as the first energy at which ε₁ rises through zero with an ε₂ under 2, or under 5 if that zero is sharp. The strongest peak of energy loss can lie far higher. Over 8 eV ε₁ often grazes zero, so the plasmon can be many eV wide, and another zero could have counted. Its energy hasn't been tested against measurement.", "The remaining notes are on the crystal's structure and ground state.", "Tb is calculated as trivalent, with its 4f electrons held in the core, so their moment and levels are left out. Its PAW file is pslibrary's, regenerated with an added f projector that was set by agreement with VASP."], "structure": {"cell": {"a": 3.302, "c": 3.904}, "sites": [["Tb", "1a", 0, 0, 0], ["B", "2d", "1/3", "2/3", 0.5]], "relaxed_in": "r²SCAN", "starting_structure": "a measured one from the Crystallography Open Database"}, "values": {"unscreened_plasma_energy_of_free_electrons_eV": 5.32, "least_unscreened_plasma_energy_over_polarisations_eV": 4.82, "polarisation_of_plasmon_and_onset": "across c", "lowest_plasmon_eV": 17.99, "interband_onset_eV": null, "reflectance_percent": {"450 nm": 26, "550 nm": 33, "633 nm": 36, "650 nm": 36}, "permittivity_at_633_nm": {"ε1": 3.0, "ε2": 7.6}, "dip_in_reflectance": {"wavelength_nm": 440, "reflectance_percent": 26}, "interband_ε2": {"0.5 eV": 0.02, "0.75 eV": 0.2, "1 eV": 0.84, "1.25 eV": 3.4, "1.5 eV": 6.5, "2 eV": 7.1, "3 eV": 6.6, "5 eV": 8.4}, "colour_CIELAB": {"L*": 64, "a*": 2, "b*": 8, "C*": 8}, "sunlight_absorbed_by_an_opaque_piece_percent": 54, "daylight_through_a_10_nm_film_percent": 52, "width_of_hyperbolic_range_eV": 0.0, "absorption_of_a_small_sphere_in_water_um2_per_um3": {"400 to 700 nm": 16, "700 to 1350 nm": 14}, "mean_interband_ε2_from_800_to_2500_nm": 2.2}, "ground_state": {"method": "r²SCAN", "program": "our DFT code", "energy_above_hull_meV_per_atom": 17, "magnetic_order_without_4f_moments": "none"}, "notes_on_the_results": {"notes": ["The free electrons' plasma energy is 5.32 eV (5.5 across c and 4.8 along c). The plasmon is given for light polarised across c, where the crystal conducts best. That polarisation's ε₁ first rises through zero at 1.61 eV, but with an ε₂ of 9.7 that is too damped to count as a plasmon. The lowest zero that is sharp, or has little loss, is the plasmon at 17.99 eV. By axis, the lowest plasmons are: none under 8 eV (a zero at 1.61 eV is too damped) across c and 1.29 eV along c.", "Up to 8 eV, the mean ε₂ of the transitions between bands has local peaks of 7.6 at 1.8 eV, 11 at 3.6 eV and 9.0 at 4.8 eV. For light polarised across c, the ε₂ of the transitions between bands is already over 1 at 0.3 eV, the lowest energy that is looked at, so no onset is given. But it falls under 1 higher up. Counting only energies below 5 eV, it stays there longest from 0.38 eV, and that stretch ends at 0.95 eV. A clear window, in which it stays under 1 just above the plasmon, is looked for only where the plasmon lies under 5 eV.", "At 633 nm, by axis, ε is 0.29 + 8.7i across c and 8.4 + 5.4i along c. Depending on the polarisation, it reflects 39% across c and 29% along c, a contrast of 10 points.", "Between 0.5 and 5 eV, a small sphere of it in water absorbs with its most prominent peak at 1.18 eV, where its cross-section for each volume is 44 μm² per μm³ and ε is −3.4 + 1.6i for the polarisation that absorbs most. The sphere's plasmon needs ε₁ near −3.5 and a small ε₂.", "From 3.66 eV to 4.11 eV, ε₁ is negative for one polarisation and positive for another, and that is the widest of several such stretches. But to count as hyperbolic it has to be larger in size than ε₂ in both, and no such range is 0.05 eV wide. Within that stretch it comes nearest at 3.80 eV, where ε is 5.9 + 6.5i across c and −2.2 + 12i along c."]}, "run_times": {"this_property": ["Our DFT code, r²SCAN single point with independent-particle optics (3 atoms, 1,859 k-points, 18 empty bands): 1.8 min on 4 vCPUs (AMD EPYC)."]}}